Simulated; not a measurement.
{"formula": "Zn2GaAl3", "space_group": "P6_3/mmc", "property": "Bader charges", "method": {"name": "r²SCAN, with Bader's analysis of the density", "program": "our DFT code", "known_error": "In our tests on over 100 crystals, our DFT code's and VASP's mean charges of an element differed by 0.01 e in the median, and by about 0.3 e at most, in perchlorates, where our DFT code's match a calculation with all the electrons."}, "notes": ["A Bader charge is not an oxidation state: in a salt it's usually smaller, and in an alloy it also counts how the atoms share the space.", "Our own script averages the atoms' charges, and gives any maximum of the density on a bond between two like atoms of a non-metal or metalloid to those atoms.", "Electrons between the atoms, as in an electride, count as an atom's unless the density has a maximum there."], "structure": {"cell": {"a": 2.832, "c": 26.969}, "sites": [["Zn", "4f", "1/3", "2/3", 0.0819], ["Ga", "2b", 0, 0, 0.25], ["Al", "2a", 0, 0, 0], ["Al", "4f", "1/3", "2/3", 0.6637]], "relaxed_in": "r²SCAN", "starting_structure": "a calculated one from the Alexandria database"}, "values": {"mean_charges_e": {"Zn": -0.44, "Ga": -0.45, "Al": 0.44}, "mean_basin_volumes_Å3": {"Zn": 16.7, "Ga": 18.1, "Al": 14.0}}, "ground_state": {"method": "r²SCAN", "program": "our DFT code", "energy_above_hull_meV_per_atom": 47, "magnetic_order": "none"}, "run_times": {"this_property": ["Our DFT code, r²SCAN single point with Bader charges (12 atoms, 578 k-points): 23 s on 4 vCPUs (AMD EPYC)."]}}